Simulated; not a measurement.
{"formula": "La2Ti4O11", "space_group": "C2/c", "property": "surface energy and band edges", "of": {"face": "(1 0 -1)", "termination": "O, with O at 0.58 Å and La at 0.98 Å beneath it as cut"}, "method": {"name": "r²SCAN on a slab, with HSE06 for the band edges that are marked so", "program": "dft", "known_error": "In our tests on ten faces, ionisation energies were on average 0.4 eV off in HSE06 and 0.8 in r²SCAN, and up to 1.1 and 1.7 too low (MgO), and seven faces' affinities 0.3 and 0.4 eV off on average, and up to 0.9 and 1.2; the surface energy is untested."}, "notes": ["The band edges are the crystal's own, and leave out the face's states in the gap.", "The cut breaks 10.1 La–O (2.42 to 2.74 Å) and 5.1 Ti–O (1.88 Å) bonds per nm², for the two new faces together.", "The slab is bare and stoichiometric. A learned potential (PET-OMat) chose its cut and starting positions, from which r²SCAN relaxed it, with its middle held. A reconstruction may have been missed.", "The remaining notes are on the crystal's structure and ground state.", "In a wide-gap oxide of Ti, V, Nb, Ta, Mo or W, the gap in r²SCAN is typically 0 to 15% below the measured edge of absorption, by our tests."], "caution": "Some of these results are doubtful; see the notes after them.", "structure": {"cell": {"a": 13.886, "b": 5.088, "c": 12.91, "beta": 109.36}, "sites": [["La", "8f", 0.1979, 0.0058, 0.0965], ["Ti", "8f", 0.0299, 0.4535, 0.9029], ["Ti", "8f", 0.1071, 0.0488, 0.3114], ["O", "4e", 0, 0.3391, 0.25], ["O", "8f", 0.0428, 0.1478, 0.6696], ["O", "8f", 0.0673, 0.3546, 0.0556], ["O", "8f", 0.1352, 0.2721, 0.438], ["O", "8f", 0.155, 0.2368, 0.9042], ["O", "8f", 0.2161, 0.1476, 0.2808]], "relaxed_in": "r²SCAN", "starting_structure": "a guess, made by putting other elements into another crystal's structure, and relaxing or resizing it with learned potentials", "slab": {"atoms": 102, "thickness_A": 16.4, "surface_cell": {"a": 5.09, "b": 15.51, "gamma": 90.0}}}, "values": {"surface_energy_J_per_m2": 0.86, "ionisation_energy_eV": 7.16, "electron_affinity_eV": 3.52, "ionisation_energy_hse06_eV": 7.88, "electron_affinity_hse06_eV": 3.01, "gap_at_face_eV": 3.49, "filled_surface_states_above_valence_top_eV": 0.15, "tensile_surface_stress_averaged_over_directions_N_per_m": 0.2, "outer_atoms_move_out_from_slab_middle_A": {"O": -0.14}}, "ground_state": {"method": "r²SCAN", "program": "dft", "energy_above_hull_meV_per_atom": 0, "magnetic_order": "none"}, "notes_on_the_results": {"notes": ["The surface stress isn't converged with thickness: a thinner slab gives -0.1 N/m."]}, "run_times": {"this_property": ["The learned potential PET-OMat, first guess at the structure, which DFT may not use (34 atoms): 12 s on 4 vCPUs (AMD EPYC).", "The learned potential PET-OMat, screening and relaxations of candidate slabs, 4 runs: from 67 s (at most 128 atoms, 1 face) to 12 min (at most 128 atoms, 12 faces) on 16 vCPUs (AMD EPYC), summing to 22 min.", "r²SCAN relaxation in a fixed cell, 6 runs (cell with vacuum): from 23 s (34 atoms, 12 k-points, 8 steps) to 97 s (102 atoms, 8 k-points, 8 steps) on 16 vCPUs (AMD EPYC), summing to 5.7 min.", "r²SCAN single point, 8 runs: from 9 s (34 atoms, 12 k-points, cell with vacuum) to 53 s (102 atoms, 8 k-points, cell with vacuum) on 16 vCPUs (AMD EPYC), summing to 3.7 min.", "r²SCAN single point, 4 runs: from 24 s (34 atoms, 6 k-points, cell with vacuum) to 37 s (68 atoms, 3 k-points, cell with vacuum) on 4 vCPUs (AMD EPYC), summing to 1.9 min.", "r²SCAN single point with band energies, 3 runs (cell with vacuum): from 54 s (68 atoms, 12 k-points, bands at 29 k-points) to 99 s (102 atoms, 8 k-points, bands at 18 k-points) on 16 vCPUs (AMD EPYC), summing to 4.0 min.", "r²SCAN single point with band energies, 2 runs (34 atoms, bands at 1 k-point): 17 s (16 k-points) and 20 s (25 k-points) on 4 vCPUs (AMD EPYC).", "HSE06 single point with band energies (34 atoms, 16 k-points, bands at 4 k-points): 49 s on 16 vCPUs (AMD EPYC).", "HSE06 single point, 3 runs (cell with vacuum): from 32 s (34 atoms, 6 k-points) to 68 s (68 atoms, 3 k-points) on 16 vCPUs (AMD EPYC), summing to 2.7 min.", "Together these used 10 vCPU-hours.", "These runs were for 3 cuts of its faces together."]}}